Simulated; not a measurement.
{"formula": "Nb2MoRu", "space_group": "P4/mmm", "property": "electric field gradients and quadrupole couplings", "method": {"name": "r²SCAN", "program": "dft", "known_error": "In our tests on 74 crystals, 83 quadrupole couplings of various elements lay typically 10% from the measured ones, and within 25% four times in five, though small ones can be far off."}, "notes": ["The gradients are for atoms at rest. Vzz is the tensor's principal value of largest size. A coupling is the size of eQVzz/h, for the isotope's tabulated quadrupole moment Q (Stone, IAEA, INDC(NDS)-0833, 2021)."], "caution": "Some of these results are doubtful; see the notes after them.", "values": {"sites": {"Nb": {"Vzz_1e21_V_per_m2": 0.94, "asymmetry": 0.56, "Vzz_axis": "at right angles to c", "isotope": "93Nb", "quadrupole_coupling_size_MHz": 7.31, "highest_NQR_line_MHz": 1.19}, "Mo": {"Vzz_1e21_V_per_m2": -6.28, "asymmetry": 0.0, "isotope": "95Mo", "quadrupole_coupling_size_MHz": 3.34, "highest_NQR_line_MHz": 1.0}, "Ru": {"Vzz_1e21_V_per_m2": 7.37, "asymmetry": 0.0, "isotope": "101Ru", "quadrupole_coupling_size_MHz": 82.0, "highest_NQR_line_MHz": 24.6}}}, "structure": {"cell": {"a": 4.51, "c": 3.183}, "sites": [["Nb", "2e", 0, 0.5, 0.5], ["Mo", "1a", 0, 0, 0], ["Ru", "1c", 0.5, 0.5, 0]], "relaxed_in": "r²SCAN", "starting_structure": "a calculated one from the Open Quantum Materials Database"}, "ground_state": {"method": "r²SCAN", "program": "dft", "energy_above_hull_meV_per_atom": 0, "magnetic_order": "none"}, "notes_on_the_results": {"notes": ["At Nb, a coarser mesh of k-points changes the gradient by 8%.", "By Löwdin's projections, Nb's d orbitals hold 4.16 electrons, and dxy + dx²−y² − (dxz + dyz)/2 − dz² is +0.15, with z along the axis of Vzz. These counts move charge from anions to cations, so they compare only between sites with like neighbours, and to about 0.03 electron. A positive imbalance makes Vzz more positive, but uneven p orbitals, which aren't counted, often outweigh it.", "At Mo and Ru, a coarser mesh of k-points may change the gradient by up to a quarter, or by 0.04 × 10²¹ V/m² where it is small."]}, "run_times": {"this_property": ["r²SCAN single point with electric field gradients (4 atoms, 15,876 k-points): 15 s on 16 vCPUs (AMD EPYC).", "r²SCAN single point with electric field gradients (4 atoms, 5,832 k-points): 19 s on 4 vCPUs (AMD EPYC).", "r²SCAN single point (4 atoms, 3,328 k-points): 19 s on 4 vCPUs (AMD EPYC).", "Together these used 6.5 vCPU-minutes."]}}